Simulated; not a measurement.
{"material": "amorphous Ge₄₁Se₅₉", "family": "infrared chalcogenide glasses", "design": {"base": "Ge", "second": "Se", "second_percent": 59, "third": null, "third_percent": 0, "fourth": null, "fourth_percent": 0}, "nominal_atomic_percent": {"Ge": 41.0, "Se": 59.0}, "method": "One cell of this glass, which learned potentials quenched from the melt and DFT then relaxed. One cell's values scatter about the glass's. The melts were cooled under a load, which was chosen to bring six trial glasses near their measured densities. So fast a quench leaves more disorder than a real glass has, and the composition may really crystallise or unmix. VASP then calculated the cells in r²SCAN+rVV10 at one k-point, without spin. A cell counts as relaxed if no force is over 0.15 eV/Å. A learned potential proposes how the ions follow a strain or a field, and directions in which it slides are pinned. That can leave one cell's modulus a fifth too high. The moduli are Voigt's averages, an upper bound. Neighbours are counted within 0.4 Å of the sum of their covalent radii but not across four-membered rings, and their means are over the atoms. The mean bond length averages each kind of bond's median. The formation energy is from the elements' crystals and molecules, whose runs had their own cutoff and k-meshes, with no correction. The electrons' responses are plain r²SCAN's. The spectrum is of independent electrons on a finer mesh, with the empty bands raised by HSE06's shift. Tauc's line is fitted where α is 100,000 to 400,000 per cm. The index is at 1550 nm, from that spectrum alone. The index leaves out the defects' absorption, below the Tauc gap or under 0.25 eV in r²SCAN. A nearly gapless cell's index can be a fifth from the others'.", "check_against_measurements": {"summary": "Against measurements on chalcogenide films and glasses, this method's mean error, and its root-mean-square error in a change, were: density 3% low and 4% (32 cases, and 1 with no value); Young's modulus 14% low and 20% (32 cases); index 7% high and 11% (18 cases); dielectric constant κ 4% high and 24% (8 cases, and 2 with no value); Tauc gap 22% low and 29% (27 cases). Over amorphous materials of all sorts, they were 1% high and 2% for 50 bond lengths, and 1% high and 13% for 53 coordination numbers. Between like materials the Tauc gap did no better than predicting no change. There were too few cases to judge dielectric constant κ. No formation energy or thermal conductivity was compared.", "properties": {"density": {"bar": "met", "least_change_taken_as_resolved": "10%"}, "Young's modulus": {"bar": "missed, with an error in a change of 20%, against a bar of 13% and 44% for predicting no change", "least_change_taken_as_resolved": "22%"}, "refractive index": {"bar": "missed, with an error in a change of 11%, against a bar of 3.5% and 22% for predicting no change", "least_change_taken_as_resolved": "13%"}, "mean bond length": {"bar": "missed, with an error in a change of 2.7% among films, against a bar of 2% and 22% for predicting no change", "least_change_taken_as_resolved": "4%"}, "mean coordination number": {"bar": "missed, with an error in a change of 13% (15% among films), against a bar of 10% and 69% for predicting no change", "least_change_taken_as_resolved": "17%"}}, "failed": {"Tauc gap, between like materials": "an error in a change of 29%, against a bar of 9% and 24% for predicting no change"}}, "atoms_in_the_cell": {"Ge": 41, "Se": 59}, "density_g_per_cm3": 4.43, "youngs_modulus_gpa": 20.277, "mean_coordination": 2.8, "mean_bond_length_angstrom": 2.41, "formation_energy_ev_per_atom": -0.173, "bulk_modulus_gpa": 15.731, "shear_modulus_gpa": 7.889, "failures": [], "structure_from_the_learned_potential": {"cubic_cell_side_angstrom": 14.003, "positions_angstrom": {"Ge": [[7.831, 4.542, 8.506], [11.382, 2.632, 12.577], [12.072, 11.245, 7.415], [0.798, 12.505, 9.153], [10.766, 6.234, 12.818], [6.011, 7.777, 4.269], [1.364, 2.025, 9.58], [8.188, 1.254, 9.702], [8.871, 2.979, 5.316], [3.103, 9.763, 3.014], [0.187, 4.349, 7.073], [12.318, 0.921, 7.612], [4.026, 0.754, 9.627], [3.008, 4.452, 4.618], [5.404, 12.01, 9.585], [13.786, 9.215, 9.451], [6.55, 4.076, 5.07], [4.573, 10.359, 6.15], [12.644, 8.749, 0.558], [6.583, 5.465, 11.734], [3.658, 13.754, 2.433], [10.239, 6.668, 2.151], [9.172, 13.465, 12.673], [4.401, 2.109, 2.826], [3.524, 5.798, 12.527], [13.606, 8.799, 2.959], [10.731, 0.857, 1.448], [10.642, 2.21, 3.535], [7.848, 0.711, 2.561], [13.538, 4.874, 4.201], [13.565, 7.743, 6.727], [9.862, 13.484, 5.653], [0.556, 12.105, 1.686], [7.361, 8.065, 8.44], [1.177, 7.898, 13.234], [4.318, 8.631, 10.973], [5.68, 13.244, 13.938], [8.386, 10.184, 5.925], [6.963, 10.922, 11.202], [13.104, 0.599, 0.612], [8.965, 8.843, 13.557]], "Se": [[9.281, 2.753, 7.851], [2.901, 11.339, 4.803], [4.519, 8.012, 6.065], [2.533, 0.93, 7.798], [1.246, 5.461, 12.653], [8.287, 8.039, 4.91], [1.444, 6.338, 6.745], [1.807, 7.84, 3.349], [5.389, 9.25, 2.517], [3.747, 12.885, 11.032], [6.118, 12.89, 2.277], [12.341, 6.22, 0.628], [10.824, 0.62, 11.374], [13.63, 2.496, 13.284], [3.866, 10.675, 8.375], [6.05, 0.087, 8.438], [13.784, 13.042, 6.887], [12.041, 4.658, 6.216], [2.502, 10.911, 1.012], [4.376, 6.179, 10.299], [6.492, 11.554, 5.545], [7.812, 0.736, 5.234], [3.669, 0.392, 0.029], [7.12, 0.661, 12.679], [10.27, 13.313, 7.979], [6.064, 5.232, 7.112], [1.018, 2.935, 5.342], [0.744, 0.395, 2.354], [6.068, 5.633, 3.29], [8.712, 6.244, 0.039], [9.01, 9.963, 8.156], [3.262, 2.565, 10.929], [12.308, 3.537, 2.596], [5.838, 10.956, 13.286], [12.207, 7.992, 4.798], [2.78, 3.73, 2.262], [5.144, 4.405, 13.447], [6.593, 2.74, 2.083], [13.858, 0.43, 10.386], [12.577, 11.218, 9.935], [4.682, 2.537, 5.257], [10.845, 8.36, 11.904], [3.766, 7.997, 13.449], [11.823, 0.616, 4.933], [9.11, 6.397, 9.032], [7.055, 8.577, 10.997], [9.225, 11.582, 11.234], [13.461, 12.447, 13.622], [9.734, 2.665, 0.228], [10.358, 9.133, 1.707], [9.939, 11.402, 4.57], [0.146, 4.014, 9.39], [11.032, 4.522, 11.192], [1.494, 9.114, 11.05], [6.769, 3.32, 10.261], [13.507, 11.139, 3.534], [0.704, 9.77, 7.286], [9.827, 12.716, 0.783], [12.361, 7.444, 8.772]]}}, "structure_relaxed_by_dft": {"cubic_cell_side_angstrom": 14.199, "positions_angstrom": {"Ge": [[7.984, 4.64, 8.838], [11.45, 2.806, 12.674], [12.439, 11.079, 7.33], [0.732, 12.612, 9.109], [10.924, 6.445, 13.041], [6.13, 7.874, 4.389], [1.209, 2.012, 9.637], [8.75, 1.262, 9.487], [9.205, 3.092, 5.46], [3.211, 9.924, 3.101], [0.184, 4.413, 7.068], [12.632, 0.881, 7.649], [3.845, 0.62, 9.829], [3.208, 4.47, 4.849], [5.21, 12.089, 9.829], [13.881, 9.204, 9.586], [6.822, 4.166, 5.319], [4.604, 10.427, 6.32], [12.855, 8.913, 0.562], [6.7, 5.434, 11.929], [3.731, 14.055, 2.585], [10.48, 6.764, 2.231], [9.075, 13.812, 12.674], [4.615, 2.177, 2.933], [3.639, 5.797, 12.75], [13.916, 8.933, 2.91], [10.998, 0.786, 1.29], [10.694, 2.18, 3.381], [8.044, 0.719, 2.812], [13.864, 4.777, 4.062], [13.716, 7.746, 6.712], [10.008, 13.769, 5.828], [0.686, 12.328, 1.612], [7.336, 8.218, 8.688], [1.175, 7.858, 13.361], [4.393, 8.708, 11.224], [5.755, 13.545, 0.054], [8.413, 10.379, 6.122], [6.885, 11.171, 11.405], [13.304, 0.556, 0.364], [9.172, 9.053, 13.892]], "Se": [[9.73, 3.153, 8.106], [2.931, 11.408, 4.971], [4.596, 8.068, 6.158], [2.452, 0.929, 7.912], [1.364, 5.402, 12.899], [8.385, 8.247, 5.058], [1.46, 6.416, 6.795], [1.911, 7.975, 3.327], [5.494, 9.351, 2.627], [3.51, 12.955, 11.255], [6.164, 13.163, 2.406], [12.545, 6.362, 0.627], [10.682, 0.876, 11.318], [13.737, 2.447, 13.147], [3.864, 10.58, 8.564], [5.838, 14.111, 8.713], [13.903, 13.087, 6.81], [12.305, 4.808, 6.089], [2.699, 11.135, 1.095], [4.51, 6.257, 10.529], [6.488, 11.717, 5.766], [7.991, 0.861, 5.526], [3.683, 0.396, 0.139], [7.037, 0.798, 12.876], [10.5, 13.687, 8.164], [6.242, 5.288, 7.363], [1.129, 2.956, 5.445], [0.669, 0.458, 2.202], [6.304, 5.702, 3.486], [8.894, 6.434, 0.108], [9.028, 10.093, 8.355], [3.045, 2.467, 11.102], [12.593, 3.414, 2.549], [6.01, 11.251, 13.602], [12.45, 8.182, 4.743], [3.023, 3.887, 2.461], [5.201, 4.335, 13.627], [6.857, 2.74, 2.195], [13.799, 0.366, 10.238], [12.724, 11.282, 9.914], [4.922, 2.58, 5.385], [10.944, 8.57, 12.093], [3.755, 8.014, 13.687], [11.886, 0.586, 4.839], [9.069, 6.61, 9.448], [7.07, 8.815, 11.276], [9.062, 12.036, 11.089], [13.821, 12.562, 13.691], [9.911, 2.706, 0.209], [10.609, 9.253, 1.838], [9.973, 11.636, 4.809], [14.194, 4.006, 9.385], [11.186, 4.766, 11.371], [1.469, 8.999, 11.072], [7.034, 3.322, 10.56], [13.767, 11.304, 3.408], [0.629, 9.808, 7.4], [9.909, 12.955, 0.477], [12.404, 7.527, 8.706]]}}, "run_times": ["melt and quench on a learned NEP in LAMMPS, and an anneal on PET-MAD-S 1.6, 6 runs (100 atoms): 1,104 to 1,152 s each on 4 vCPUs (AMD EPYC).", "r²SCAN+rVV10 relaxation in VASP, 6 runs (100 atoms): 402 to 2,076 s each on 16 vCPUs (AMD EPYC, Intel Xeon).", "r²SCAN response to a field in VASP, 4 runs (100 atoms): 1,313 to 1,705 s each on 16 vCPUs (AMD EPYC).", "r²SCAN+rVV10 force constants in VASP, 4 runs (100 atoms): 468 to 787 s each on 16 vCPUs (AMD EPYC).", "r²SCAN+rVV10 elastic constants in VASP, 6 runs (100 atoms): 638 to 1,880 s each on 16 vCPUs (AMD EPYC, Intel Xeon).", "HSE06 levels in VASP, 4 runs (100 atoms): 142 to 211 s each on 16 vCPUs (AMD EPYC).", "r²SCAN optical spectrum in VASP, 4 runs (100 atoms): 346 to 645 s each on 16 vCPUs (AMD EPYC, Intel Xeon)."]}